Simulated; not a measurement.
{"formula": "V2RuIr", "space_group": "Immm", "property": "altermagnetism and spin splitting", "method": {"name": "r²SCAN", "program": "dft", "known_error": "Its classing of a given order agreed with a second analysis for all 137 antiferromagnets in our tests, so it is as sure as the calculated order and structure."}, "notes": ["The values leave out spin–orbit coupling.", "The remaining notes are on the crystal's structure and ground state.", "r²SCAN can give a metal moments that are too large, or that the real one lacks, and can choose the wrong order."], "values": {"is_altermagnet": false, "largest_spin_moment_within_a_sphere_μB": 0.73}, "structure": {"cell": {"a": 5.679, "b": 5.789, "c": 6.603}, "sites": [["V", "8n", 0.2479, 0.2851, 0], ["Ru", "4i", 0, 0, 0.2215], ["Ir", "4j", 0.5, 0, 0.2173]], "relaxed_in": "r²SCAN", "starting_structure": "a calculated one from the Alexandria database"}, "ground_state": {"method": "r²SCAN", "program": "dft", "energy_above_hull_meV_per_atom": 0, "magnetic_order": "antiferromagnetic"}, "notes_on_the_results": {"notes": ["In the calculated order, spins are parallel out to 3.30 Å, and opposed in all of the V–V pairs at 3.33 Å and in none at 3.76 Å. The real crystal's pattern can be another.", "It isn't an altermagnet, since a translation takes one spin's atoms to the other's, which makes the two spins' bands the same at every k-point. None of the orders that were searched is one."]}}